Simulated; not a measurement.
{"material": "amorphous SiO₂/largely crystalline HfO₂ with an oxide layer of 75% Li and 25% Ba", "family": "dipole layers between amorphous silica and largely crystalline hafnia", "design": {"dopant": "Li", "codopant": "Ba", "share": 25}, "added_cations_1e14_per_cm2": {"Ba": 1.81, "Li": 5.44}, "method": "Learned potentials made this structure. NEP89 quenched the two films, and PET-MAD relaxed them, and then, with every mass set to 25 u, melted the middle of the stack at 5000 K, held it at 3200 K for 4.5 ps, cooled it to 1400 K in 9 ps and then to 100 K, and relaxed it. r²SCAN at 500 eV (PAW, Γ point, dipole correction) then relaxed it for up to 12 steps, towards 0.12 eV/Å. Atoms tagged 0 stayed where the potentials put them, and those tagged 2 moved as one body. The undoped stacks' and crystalline oxides' values were calculated beforehand in the DFT code, with the same PAW files. A threshold shift is the vacuum step of a blank, which is the same stack with a layer of HfO₂, less this stack's.", "check_against_measurements": "This method missed its check: for six elements, differences between mean shifts were 0.32 V off, where 0.25 was allowed and predicting no change gives 0.44. That supports a large change's direction, and not its size. The other quantities are unchecked. No measured shift was compared for Ba. No measured shift was compared for Li.", "limits": "There is no silicon channel, gate metal or fixed charge, and the layer was put at the interface by hand. The potentials have no explicit long-range electrostatics. PET-MAD's energies favour large dipoles more than r²SCAN's do, so it probably exaggerates differences between layers. The slab's free faces can set its gap. The melt's height is fixed by an assumed volume for each oxide, which the added thickness mostly repeats.", "note": "This is one small glass. Its step scatters from glass to glass by 0.6 to 1.2 V, depending on the layer, so only the mean of many is a prediction. A state's shares are as the DFT code divides it among the atoms, and another division would give other shares.", "zero_of_the_shifts": "The blank only adds HfO₂ to HfO₂, which should shift nothing, yet its vacuum step lies 0.26 ± 0.05 V from that of the stack with no layer, for an unknown cause. So the zero of these shifts is unsure by about that much, and those from the blank were mostly more negative than the measured ones.", "threshold_shift_of_all_cells_V": {"mean": -1.077, "standard_error": 0.077, "cells": 126, "mean_from_the_stack_with_no_layer": -0.805}, "r2SCAN": {"vacuum_step_hafnia_less_silica_eV": -0.349, "slab_gap_eV": 3.982, "highest_filled_state_shares": {"Si": 0.0, "O": 0.94, "Hf": 0.05, "Li": 0.0, "Ba": 0.0}, "lowest_empty_state_shares": {"Si": 0.23, "O": 0.63, "Hf": 0.06, "Li": 0.06, "Ba": 0.03}, "threshold_shift_V": -1.446, "largest_force_left_eV_per_angstrom": 0.21, "dopants": {"Ba": {"effective_coordination_number": 4.82, "oxygen_bond_angstrom": 2.703, "share_of_its_oxygens_on_Si": 0.46, "share_of_its_oxygens_on_Hf": 0.62}, "Li": {"effective_coordination_number": 3.17, "oxygen_bond_angstrom": 1.977, "share_of_its_oxygens_on_Si": 0.68, "share_of_its_oxygens_on_Hf": 0.42}}, "Si_O_Si_bridges": 44, "oxygens_on_one_Si": 8, "O_O_bonds": 0}, "structure_from_the_learned_potentials": {"cell_angstrom": [10.5, 10.5, 28.0], "elements": "Si O O Si O O Si O O O O O O O O O O O Si Si O Si O O O O Si Si O O Si O O Si Si O Si O Si Si O O O O Si Si O O O O O O O Si Si O O O Si Si Si O O Si O O O Si O O O Si O O O O Hf O O O O Hf O O O O Hf O O O O O O Hf O Hf O O Hf O O O O Hf Hf Hf Hf Hf O Hf Hf Hf Hf O Hf Hf Hf O Hf O O O O Hf O Hf O O O O O O O O O O Hf O O Hf O Hf O O O Li Li O O O O Ba Li Li Li Ba Li", "tags": "0010011010001101100100001001101110110010011110000110110111001001011101011112112111121122221212222122122211212111212211221112211122121222112221121111111111111", "positions_angstrom": [[9.808, 4.388, 6.063], [6.827, 3.411, 7.857], [9.763, 8.069, 15.68], [0.954, 9.727, 6.51], [6.502, 7.398, 5.515], [5.001, 7.335, 9.964], [2.972, 4.221, 9.708], [2.878, 5.903, 8.419], [6.646, 5.901, 11.963], [0.759, 0.532, 5.525], [5.803, 4.938, 6.066], [9.678, 7.114, 7.518], [5.566, 3.588, 12.755], [6.05, 9.774, 10.486], [9.866, 4.404, 7.678], [2.822, 8.303, 8.966], [7.555, 1.404, 11.322], [4.779, 7.23, 7.352], [6.358, 0.833, 6.499], [6.602, 7.044, 13.132], [8.28, 4.0, 5.669], [10.03, 7.358, 5.955], [0.396, 3.266, 5.57], [7.738, 0.859, 7.397], [6.458, 4.117, 10.295], [0.888, 8.255, 5.829], [6.811, 3.658, 6.26], [0.964, 5.537, 11.508], [3.563, 9.229, 11.22], [4.859, 0.7, 7.215], [10.467, 4.093, 9.168], [5.589, 8.135, 12.469], [5.062, 1.212, 11.993], [3.263, 0.778, 7.649], [5.784, 3.25, 9.074], [3.551, 3.196, 10.981], [3.914, 7.117, 8.695], [10.159, 9.804, 7.532], [6.1, 0.856, 10.81], [6.037, 6.415, 6.71], [4.265, 3.652, 8.676], [0.383, 4.266, 12.335], [5.803, 1.694, 9.485], [1.526, 3.588, 9.174], [4.238, 2.633, 12.328], [0.844, 1.93, 6.375], [7.196, 6.24, 7.868], [6.655, 10.052, 5.517], [10.175, 5.834, 5.389], [9.878, 1.887, 12.182], [0.06, 5.507, 10.064], [2.39, 1.992, 6.938], [2.466, 5.365, 10.898], [2.532, 9.592, 9.957], [7.415, 8.677, 5.912], [0.856, 6.804, 12.515], [9.419, 3.074, 9.924], [3.072, 0.506, 9.27], [9.21, 0.554, 8.044], [8.287, 7.394, 8.287], [9.056, 1.724, 10.765], [6.299, 2.237, 5.654], [8.869, 8.301, 5.267], [5.053, 8.609, 11.043], [10.222, 1.77, 7.575], [8.185, 3.87, 12.446], [8.426, 7.581, 9.835], [6.73, 4.295, 11.895], [7.6, 8.695, 7.554], [9.236, 0.488, 9.686], [2.43, 9.941, 7.179], [9.672, 3.387, 12.936], [4.876, 0.598, 16.858], [9.726, 5.311, 19.164], [6.258, 5.499, 19.108], [6.261, 9.042, 22.721], [4.597, 6.432, 18.449], [9.433, 7.801, 18.577], [2.763, 9.044, 22.723], [6.283, 2.581, 18.585], [0.616, 5.461, 17.073], [6.058, 9.466, 17.369], [8.08, 2.504, 16.576], [4.507, 6.639, 20.719], [2.66, 5.701, 18.85], [4.422, 8.298, 17.867], [4.506, 2.641, 22.295], [9.759, 6.603, 22.68], [1.009, 9.364, 20.91], [2.759, 3.79, 22.733], [9.827, 2.695, 18.382], [6.257, 1.348, 22.666], [4.336, 5.278, 16.872], [2.76, 10.479, 21.19], [1.002, 1.393, 20.71], [6.261, 10.479, 21.193], [4.505, 1.388, 20.709], [1.118, 3.012, 16.48], [9.761, 10.483, 21.196], [9.761, 9.046, 22.728], [6.893, 7.547, 17.474], [4.51, 9.362, 20.904], [8.01, 1.392, 20.714], [4.511, 7.895, 22.3], [1.148, 1.63, 18.396], [8.027, 1.562, 18.449], [1.007, 2.641, 22.3], [2.408, 4.577, 16.915], [6.254, 3.79, 22.723], [10.016, 9.428, 17.463], [8.055, 6.259, 18.545], [9.627, 3.77, 16.591], [8.012, 7.895, 22.3], [8.443, 5.549, 16.63], [6.258, 5.23, 21.199], [2.758, 5.23, 21.205], [0.723, 6.707, 18.643], [0.842, 0.367, 16.883], [1.01, 7.897, 22.305], [9.757, 1.35, 22.671], [2.332, 5.974, 15.219], [2.964, 2.882, 18.192], [1.726, 8.887, 14.123], [9.759, 5.233, 21.206], [8.013, 6.641, 20.718], [0.944, 7.267, 14.608], [9.944, 0.196, 19.08], [6.188, 0.061, 19.101], [8.01, 4.115, 20.913], [8.014, 9.364, 20.908], [2.762, 0.368, 19.048], [2.76, 6.602, 22.676], [6.079, 6.506, 14.56], [2.755, 1.348, 22.661], [1.009, 4.116, 20.918], [6.263, 6.599, 22.671], [7.766, 7.479, 15.529], [8.086, 10.328, 17.326], [4.505, 4.112, 20.908], [8.008, 2.644, 22.3], [9.757, 3.792, 22.732], [4.567, 1.628, 18.6], [1.288, 8.324, 17.697], [1.005, 6.644, 20.722], [1.086, 9.448, 10.579], [1.788, 8.592, 12.236], [6.873, 6.408, 10.118], [3.439, 2.357, 13.655], [9.759, 3.294, 14.514], [8.085, 7.535, 13.489], [6.7, 9.184, 15.455], [1.446, 1.092, 14.486], [1.197, 6.814, 8.741], [4.315, 6.152, 15.202], [2.824, 9.361, 17.891], [6.313, 1.554, 14.951], [9.752, 8.923, 10.387]]}, "structure_after_r2SCAN": {"cell_angstrom": [10.5, 10.5, 28.0], "elements": "Si O O Si O O Si O O O O O O O O O O O Si Si O Si O O O O Si Si O O Si O O Si Si O Si O Si Si O O O O Si Si O O O O O O O Si Si O O O Si Si Si O O Si O O O Si O O O Si O O O O Hf O O O O Hf O O O O Hf O O O O O O Hf O Hf O O Hf O O O O Hf Hf Hf Hf Hf O Hf Hf Hf Hf O Hf Hf Hf O Hf O O O O Hf O Hf O O O O O O O O O O Hf O O Hf O Hf O O O Li Li O O O O Ba Li Li Li Ba Li", "tags": "0010011010001101100100001001101110110010011110000110110111001001011101011112112111121122221212222122122211212111212211221112211122121222112221121111111111111", "positions_angstrom": [[9.808, 4.388, 6.063], [6.827, 3.411, 7.857], [9.948, 8.211, 15.236], [0.954, 9.727, 6.51], [6.502, 7.398, 5.515], [5.003, 7.365, 9.926], [2.985, 4.263, 9.69], [2.878, 5.903, 8.419], [6.698, 5.93, 11.742], [0.759, 0.532, 5.525], [5.803, 4.938, 6.066], [9.678, 7.114, 7.518], [5.664, 3.659, 12.722], [6.028, 9.811, 10.525], [9.866, 4.404, 7.678], [2.802, 8.293, 8.95], [7.529, 1.45, 11.317], [4.779, 7.23, 7.352], [6.358, 0.833, 6.499], [6.723, 7.099, 12.87], [8.28, 4.0, 5.669], [10.03, 7.358, 5.955], [0.396, 3.266, 5.57], [7.738, 0.859, 7.397], [6.508, 4.066, 10.246], [0.888, 8.255, 5.829], [6.811, 3.658, 6.26], [1.028, 5.588, 11.485], [3.537, 9.243, 11.18], [4.859, 0.7, 7.215], [10.486, 4.131, 9.17], [5.522, 8.086, 12.418], [5.03, 1.297, 12.004], [3.263, 0.778, 7.649], [5.774, 3.229, 9.062], [3.609, 3.278, 10.963], [3.914, 7.117, 8.695], [10.159, 9.804, 7.532], [6.059, 0.897, 10.826], [6.037, 6.415, 6.71], [4.265, 3.652, 8.676], [0.492, 4.223, 12.186], [5.774, 1.672, 9.461], [1.538, 3.606, 9.175], [4.282, 2.775, 12.34], [0.844, 1.93, 6.375], [7.196, 6.24, 7.868], [6.655, 10.052, 5.517], [10.175, 5.834, 5.389], [9.887, 1.868, 12.097], [0.101, 5.561, 10.032], [2.39, 1.992, 6.938], [2.521, 5.434, 10.849], [2.486, 9.582, 9.936], [7.415, 8.677, 5.912], [0.908, 6.826, 12.489], [9.418, 3.107, 9.893], [3.043, 0.5, 9.262], [9.21, 0.554, 8.044], [8.287, 7.394, 8.287], [9.028, 1.746, 10.706], [6.299, 2.237, 5.654], [8.869, 8.301, 5.267], [5.022, 8.63, 11.015], [10.222, 1.77, 7.575], [8.276, 3.932, 12.368], [8.377, 7.521, 9.837], [6.809, 4.332, 11.821], [7.6, 8.695, 7.554], [9.192, 0.505, 9.667], [2.43, 9.941, 7.179], [9.766, 3.397, 12.801], [5.175, 0.654, 16.348], [10.037, 5.282, 18.566], [6.566, 5.554, 18.585], [6.545, 8.99, 22.206], [4.842, 6.367, 17.965], [9.868, 7.851, 18.172], [3.047, 8.993, 22.208], [6.512, 2.573, 18.28], [0.914, 5.518, 16.445], [6.229, 9.474, 16.838], [8.25, 2.708, 16.325], [4.792, 6.588, 20.204], [2.91, 5.656, 18.323], [4.685, 8.213, 17.28], [4.79, 2.59, 21.78], [10.043, 6.551, 22.165], [1.293, 9.312, 20.395], [3.043, 3.738, 22.218], [10.086, 2.646, 18.056], [6.541, 1.297, 22.151], [4.669, 5.129, 16.472], [3.044, 10.427, 20.675], [1.286, 1.342, 20.195], [6.545, 10.428, 20.678], [4.789, 1.337, 20.195], [1.322, 2.976, 16.19], [10.045, 10.432, 20.681], [10.045, 8.995, 22.213], [7.374, 7.765, 17.084], [4.794, 9.31, 20.389], [8.294, 1.341, 20.199], [4.795, 7.844, 21.785], [1.43, 1.612, 17.961], [8.247, 1.568, 18.032], [1.291, 2.59, 21.785], [2.722, 4.506, 16.381], [6.538, 3.738, 22.208], [10.178, 9.482, 16.968], [8.35, 6.36, 18.09], [9.881, 3.846, 16.377], [8.296, 7.844, 21.786], [8.717, 5.671, 16.187], [6.542, 5.178, 20.684], [3.042, 5.179, 20.691], [1.032, 6.675, 18.103], [1.13, 0.284, 16.476], [1.294, 7.846, 21.79], [10.042, 1.299, 22.156], [2.782, 5.862, 14.805], [3.236, 2.836, 17.763], [2.103, 8.906, 14.0], [10.044, 5.181, 20.692], [8.297, 6.59, 20.203], [1.396, 7.353, 14.769], [10.152, 0.154, 18.606], [6.538, 0.01, 18.571], [8.294, 4.064, 20.398], [8.298, 9.313, 20.393], [3.042, 0.287, 18.531], [3.044, 6.551, 22.161], [6.417, 6.431, 14.3], [3.039, 1.296, 22.146], [1.293, 4.065, 20.403], [6.547, 6.548, 22.156], [8.059, 7.51, 15.108], [8.4, 10.486, 16.662], [4.789, 4.061, 20.393], [8.292, 2.592, 21.785], [10.041, 3.741, 22.217], [4.832, 1.62, 18.109], [1.612, 8.098, 16.787], [1.29, 6.592, 20.207], [1.046, 9.405, 10.563], [1.867, 8.487, 12.206], [6.819, 6.345, 9.949], [3.424, 2.632, 13.643], [9.903, 3.228, 14.355], [8.191, 7.708, 13.021], [6.9, 9.188, 14.972], [1.588, 1.032, 14.101], [1.226, 6.848, 8.805], [4.683, 5.898, 14.754], [3.028, 9.382, 17.169], [6.968, 1.433, 14.549], [9.702, 8.552, 10.809]]}, "run_times": ["melt and quench of 2 cells with the learned potential PET-MAD, 64 runs (157 atoms): 1,957 to 4,808 s each on 4 vCPUs (AMD EPYC, Intel Xeon).", "r²SCAN relaxation, 126 runs (157 atoms): 85 to 944 s each on 16 vCPUs (AMD EPYC, Intel Xeon).", "HSE06 single point, 4 runs (157 atoms): 383 to 562 s each on 16 vCPUs (AMD EPYC)."]}